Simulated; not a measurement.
{"material": "amorphous SiO₂/largely crystalline HfO₂ with an oxide layer of 75% Nb and 25% Li", "family": "dipole layers between amorphous silica and largely crystalline hafnia", "design": {"dopant": "Li", "codopant": "Nb", "share": 75}, "added_cations_1e14_per_cm2": {"Li": 1.81, "Nb": 5.44}, "method": "Learned potentials made this structure. NEP89 quenched the two films, and PET-MAD relaxed them, and then, with every mass set to 25 u, melted the middle of the stack at 5000 K, held it at 3200 K for 4.5 ps, cooled it to 1400 K in 9 ps and then to 100 K, and relaxed it. r²SCAN at 500 eV (PAW, Γ point, dipole correction) then relaxed it for up to 12 steps, towards 0.12 eV/Å. Atoms tagged 0 stayed where the potentials put them, and those tagged 2 moved as one body. The undoped stacks' and crystalline oxides' values were calculated beforehand in the DFT code, with the same PAW files. A threshold shift is the vacuum step of a blank, which is the same stack with a layer of HfO₂, less this stack's.", "check_against_measurements": "This method missed its check: for six elements, differences between mean shifts were 0.32 V off, where 0.25 was allowed and predicting no change gives 0.44. That supports a large change's direction, and not its size. The other quantities are unchecked. No measured shift was compared for Li. No measured shift was compared for Nb.", "limits": "There is no silicon channel, gate metal or fixed charge, and the layer was put at the interface by hand. The potentials have no explicit long-range electrostatics. PET-MAD's energies favour large dipoles more than r²SCAN's do, so it probably exaggerates differences between layers. The slab's free faces can set its gap. The melt's height is fixed by an assumed volume for each oxide, which the added thickness mostly repeats.", "note": "This is one small glass. Its step scatters from glass to glass by 0.6 to 1.2 V, depending on the layer, so only the mean of many is a prediction. A state's shares are as the DFT code divides it among the atoms, and another division would give other shares.", "zero_of_the_shifts": "The blank only adds HfO₂ to HfO₂, which should shift nothing, yet its vacuum step lies 0.26 ± 0.05 V from that of the stack with no layer, for an unknown cause. So the zero of these shifts is unsure by about that much, and those from the blank were mostly more negative than the measured ones.", "threshold_shift_of_all_cells_V": {"mean": -0.38, "standard_error": 0.066, "cells": 128, "mean_from_the_stack_with_no_layer": -0.116}, "r2SCAN": {"vacuum_step_hafnia_less_silica_eV": -2.413, "slab_gap_eV": 3.095, "highest_filled_state_shares": {"O": 0.95, "Si": 0.03, "Hf": 0.0, "Nb": 0.01, "Li": 0.0}, "lowest_empty_state_shares": {"O": 0.34, "Si": 0.0, "Hf": 0.13, "Nb": 0.53, "Li": 0.0}, "threshold_shift_V": 1.074, "largest_force_left_eV_per_angstrom": 0.1, "dopants": {"Li": {"effective_coordination_number": 3.21, "oxygen_bond_angstrom": 1.966, "share_of_its_oxygens_on_Si": 0.38, "share_of_its_oxygens_on_Hf": 0.5}, "Nb": {"effective_coordination_number": 4.49, "oxygen_bond_angstrom": 1.911, "share_of_its_oxygens_on_Si": 0.33, "share_of_its_oxygens_on_Hf": 0.59}}, "Si_O_Si_bridges": 40, "oxygens_on_one_Si": 16, "O_O_bonds": 0}, "structure_from_the_learned_potentials": {"cell_angstrom": [10.5, 10.5, 30.0], "elements": "O Si O O O O Si O O O Si O O O Si O O Si O Si O Si O O O Si O Si Si O Si Si O O O O Si O O O O O Si O O O O O Si Si Si Si O O O O O O O O Si O O Si Si Si O O Si O Si O Hf O O O Hf Hf Hf O O O Hf Hf O O O Hf Hf O O Hf O O O O Hf O O Hf Hf Hf O O O O O O Hf O Hf O O O O O Hf O Hf Hf O Hf O Hf O O O O O O Hf O Hf O O O O O Hf Hf O O O O O O O O Nb Nb O Nb Nb Li Nb O O O O O Li O O O O Nb O O", "tags": "101011110110010110111010100010111101110000100001001010100100000101101100222222211122122112121111122112221122211121212121212121212211221212111211111111111111111111111111", "positions_angstrom": [[5.915, 3.324, 13.523], [9.276, 6.598, 9.151], [0.961, 10.075, 10.323], [2.996, 5.014, 5.434], [7.286, 2.664, 11.202], [8.902, 9.045, 11.793], [10.104, 6.02, 11.838], [1.578, 8.746, 20.301], [1.563, 6.036, 7.165], [8.967, 6.426, 10.732], [2.47, 1.945, 12.411], [9.256, 2.443, 7.718], [2.486, 1.594, 9.158], [0.309, 2.142, 17.322], [8.118, 1.306, 7.607], [6.826, 0.014, 11.181], [1.01, 6.914, 11.708], [5.619, 5.34, 8.705], [3.023, 0.613, 11.606], [2.493, 0.221, 10.096], [8.24, 4.29, 13.163], [3.418, 9.474, 7.688], [5.562, 5.509, 10.3], [8.483, 7.932, 8.632], [8.035, 1.72, 13.413], [4.455, 5.193, 6.136], [5.246, 6.572, 5.774], [1.819, 4.564, 6.501], [10.481, 8.411, 19.887], [4.248, 5.209, 7.794], [8.247, 1.641, 14.986], [1.106, 3.874, 10.524], [9.0, 9.047, 16.149], [10.42, 4.5, 11.426], [0.328, 7.123, 9.097], [6.388, 7.927, 11.389], [10.196, 10.111, 11.441], [2.322, 4.961, 10.513], [0.644, 3.569, 9.005], [4.739, 2.2, 7.851], [10.146, 8.079, 6.723], [4.772, 8.794, 7.112], [7.228, 9.188, 12.009], [6.522, 4.073, 8.185], [7.016, 1.912, 6.573], [3.622, 9.763, 9.29], [6.17, 6.789, 8.232], [1.413, 0.061, 16.015], [5.922, 2.996, 7.094], [5.887, 7.631, 6.859], [7.721, 1.221, 10.59], [8.675, 8.676, 7.207], [9.314, 0.894, 10.901], [8.685, 10.321, 7.256], [1.415, 2.536, 11.352], [0.257, 4.085, 6.398], [2.465, 3.141, 7.022], [6.7, 9.469, 13.549], [2.119, 8.528, 7.541], [7.323, 1.287, 9.022], [10.026, 3.853, 7.851], [3.101, 0.407, 6.955], [5.366, 3.873, 5.834], [5.323, 6.699, 11.425], [0.922, 7.451, 7.604], [7.295, 3.056, 12.776], [2.812, 5.528, 13.05], [9.201, 5.213, 8.252], [2.483, 6.173, 11.62], [3.74, 7.141, 11.209], [3.167, 1.871, 7.703], [7.318, 8.254, 6.369], [9.726, 2.404, 23.037], [8.371, 9.408, 24.497], [3.12, 5.904, 24.507], [8.37, 5.904, 24.499], [9.738, 5.903, 23.03], [7.069, 4.152, 24.136], [9.738, 9.405, 23.028], [0.187, 3.912, 14.988], [1.835, 2.404, 20.769], [4.862, 7.7, 19.295], [1.824, 7.654, 24.137], [7.076, 7.655, 24.128], [7.544, 3.922, 18.71], [8.312, 0.668, 22.547], [5.921, 2.406, 24.565], [3.947, 1.958, 17.442], [6.572, 7.738, 20.154], [3.062, 4.147, 22.556], [4.589, 2.523, 20.991], [1.816, 0.656, 24.144], [8.564, 0.913, 18.272], [3.519, 2.978, 12.946], [2.216, 5.859, 19.902], [6.084, 8.61, 16.227], [10.194, 0.002, 17.266], [0.668, 2.404, 24.566], [5.591, 4.152, 22.752], [5.345, 0.674, 20.224], [3.154, 4.133, 20.305], [4.486, 5.905, 23.034], [0.342, 4.152, 22.754], [5.93, 5.91, 24.557], [4.416, 0.496, 16.17], [5.759, 1.155, 18.364], [3.075, 7.656, 22.553], [5.59, 0.658, 22.752], [4.474, 2.406, 23.044], [9.732, 2.239, 20.806], [2.193, 0.333, 20.577], [10.256, 4.298, 19.149], [5.932, 9.403, 24.558], [9.644, 9.463, 20.868], [5.601, 7.656, 22.74], [4.829, 4.182, 19.127], [7.069, 0.657, 24.136], [0.628, 0.613, 19.237], [4.486, 9.406, 23.036], [8.811, 5.65, 18.905], [3.112, 2.407, 24.525], [3.249, 7.414, 20.427], [8.313, 4.145, 22.548], [6.31, 3.976, 20.413], [0.679, 5.908, 24.561], [4.083, 9.588, 20.978], [3.12, 9.407, 24.508], [6.868, 9.756, 20.363], [0.342, 0.659, 22.753], [3.061, 0.668, 22.558], [8.575, 0.714, 20.318], [7.562, 7.47, 18.448], [1.818, 4.152, 24.143], [8.363, 2.406, 24.516], [4.487, 5.801, 21.044], [0.353, 7.655, 22.744], [6.987, 1.999, 20.533], [8.326, 7.657, 22.543], [7.107, 2.378, 17.45], [8.945, 5.079, 14.787], [5.408, 3.112, 16.815], [0.678, 9.402, 24.56], [7.014, 0.849, 15.711], [8.998, 5.975, 16.919], [9.758, 6.305, 13.39], [8.15, 3.12, 15.762], [1.651, 1.448, 13.768], [0.529, 9.852, 12.834], [0.979, 2.335, 15.445], [1.934, 9.786, 14.318], [9.915, 6.91, 20.102], [5.534, 9.951, 15.085], [7.852, 7.691, 16.465], [4.756, 4.847, 17.174], [4.409, 4.597, 13.708], [7.597, 6.639, 14.988], [3.46, 0.777, 19.174], [10.293, 8.818, 18.349], [4.333, 5.084, 15.391], [3.852, 9.567, 14.145], [0.04, 8.015, 13.393], [2.65, 2.698, 16.019], [1.405, 8.177, 14.673], [9.694, 1.042, 15.368], [5.46, 5.968, 12.85], [0.625, 2.674, 19.2], [2.389, 3.266, 18.566], [7.271, 5.805, 20.428]]}, "structure_after_r2SCAN": {"cell_angstrom": [10.5, 10.5, 30.0], "elements": "O Si O O O O Si O O O Si O O O Si O O Si O Si O Si O O O Si O Si Si O Si Si O O O O Si O O O O O Si O O O O O Si Si Si Si O O O O O O O O Si O O Si Si Si O O Si O Si O Hf O O O Hf Hf Hf O O O Hf Hf O O O Hf Hf O O Hf O O O O Hf O O Hf Hf Hf O O O O O O Hf O Hf O O O O O Hf O Hf Hf O Hf O Hf O O O O O O Hf O Hf O O O O O Hf Hf O O O O O O O O Nb Nb O Nb Nb Li Nb O O O O O Li O O O O Nb O O", "tags": "101011110110010110111010100010111101110000100001001010100100000101101100222222211122122112121111122112221122211121212121212121212211221212111211111111111111111111111111", "positions_angstrom": [[5.986, 3.292, 13.495], [9.276, 6.598, 9.151], [0.986, 10.05, 10.29], [2.996, 5.014, 5.434], [7.303, 2.618, 11.171], [8.926, 8.985, 11.763], [10.189, 6.04, 11.82], [1.737, 8.386, 20.073], [1.563, 6.036, 7.165], [9.014, 6.419, 10.74], [2.527, 1.893, 12.375], [9.256, 2.443, 7.718], [2.486, 1.594, 9.158], [0.39, 1.88, 17.194], [8.118, 1.306, 7.607], [6.84, -0.04, 11.145], [1.099, 6.877, 11.641], [5.619, 5.34, 8.705], [3.075, 0.569, 11.57], [2.501, 0.21, 10.07], [8.368, 4.143, 13.123], [3.418, 9.474, 7.688], [5.587, 5.454, 10.3], [8.483, 7.932, 8.632], [8.043, 1.583, 13.315], [4.455, 5.193, 6.136], [5.246, 6.572, 5.774], [1.819, 4.564, 6.501], [10.632, 8.077, 19.678], [4.248, 5.209, 7.794], [8.373, 1.425, 14.856], [1.143, 3.843, 10.519], [9.165, 8.761, 15.881], [10.492, 4.506, 11.436], [0.328, 7.123, 9.097], [6.428, 7.867, 11.302], [10.223, 10.052, 11.396], [2.4, 4.882, 10.495], [0.644, 3.569, 9.005], [4.739, 2.2, 7.851], [10.146, 8.079, 6.723], [4.772, 8.794, 7.112], [7.259, 9.116, 11.923], [6.522, 4.073, 8.185], [7.016, 1.912, 6.573], [3.622, 9.763, 9.29], [6.17, 6.789, 8.232], [1.556, -0.149, 15.901], [5.922, 2.996, 7.094], [5.887, 7.631, 6.859], [7.738, 1.176, 10.572], [8.675, 8.676, 7.207], [9.327, 0.825, 10.858], [8.685, 10.321, 7.256], [1.432, 2.496, 11.361], [0.257, 4.085, 6.398], [2.465, 3.141, 7.022], [6.776, 9.321, 13.484], [2.119, 8.528, 7.541], [7.323, 1.287, 9.022], [10.026, 3.853, 7.851], [3.101, 0.407, 6.955], [5.366, 3.873, 5.834], [5.359, 6.651, 11.407], [0.922, 7.451, 7.604], [7.349, 2.975, 12.745], [2.883, 5.49, 13.022], [9.201, 5.213, 8.252], [2.545, 6.117, 11.582], [3.789, 7.101, 11.177], [3.167, 1.871, 7.703], [7.318, 8.254, 6.369], [9.881, 2.033, 22.86], [8.526, 9.036, 24.321], [3.276, 5.532, 24.33], [8.526, 5.532, 24.322], [9.894, 5.531, 22.853], [7.225, 3.78, 23.959], [9.894, 9.034, 22.852], [0.349, 3.743, 14.871], [1.964, 2.041, 20.637], [5.041, 7.316, 19.164], [1.979, 7.282, 23.96], [7.231, 7.283, 23.952], [7.671, 3.634, 18.56], [8.468, 0.296, 22.37], [6.076, 2.034, 24.388], [4.095, 1.787, 17.337], [6.741, 7.392, 20.041], [3.218, 3.775, 22.379], [4.728, 2.163, 20.827], [1.971, 0.284, 23.967], [8.715, 0.596, 18.124], [3.561, 2.931, 12.928], [2.36, 5.504, 19.788], [6.229, 8.423, 16.186], [10.329, -0.296, 17.061], [0.824, 2.033, 24.39], [5.747, 3.78, 22.575], [5.485, 0.337, 20.041], [3.277, 3.768, 20.158], [4.642, 5.533, 22.858], [0.498, 3.78, 22.577], [6.086, 5.538, 24.38], [4.531, 0.34, 16.025], [5.899, 0.88, 18.21], [3.23, 7.285, 22.376], [5.746, 0.287, 22.576], [4.63, 2.034, 22.867], [9.877, 1.864, 20.648], [2.333, -0.01, 20.382], [10.378, 3.973, 19.048], [6.087, 9.031, 24.382], [9.811, 9.11, 20.694], [5.757, 7.284, 22.564], [4.934, 3.754, 18.939], [7.224, 0.285, 23.959], [0.788, 0.276, 19.053], [4.641, 9.034, 22.86], [8.954, 5.328, 18.744], [3.267, 2.035, 24.348], [3.403, 7.063, 20.25], [8.468, 3.774, 22.371], [6.442, 3.644, 20.242], [0.834, 5.536, 24.384], [4.24, 9.221, 20.801], [3.275, 9.036, 24.332], [7.02, 9.428, 20.205], [0.498, 0.287, 22.576], [3.217, 0.296, 22.381], [8.692, 0.343, 20.141], [7.722, 7.178, 18.337], [1.973, 3.78, 23.966], [8.518, 2.034, 24.339], [4.663, 5.399, 20.868], [0.508, 7.283, 22.567], [7.134, 1.666, 20.373], [8.481, 7.285, 22.366], [7.248, 2.084, 17.284], [9.128, 4.912, 14.709], [5.58, 2.867, 16.637], [0.834, 9.03, 24.383], [7.173, 0.611, 15.617], [9.169, 5.732, 16.795], [9.812, 6.279, 13.379], [8.322, 2.885, 15.66], [1.766, 1.283, 13.712], [0.527, 9.791, 12.794], [1.103, 2.157, 15.362], [2.019, 9.584, 14.176], [10.077, 6.58, 19.927], [5.607, 9.717, 15.006], [7.968, 7.471, 16.367], [5.006, 4.614, 17.043], [4.468, 4.548, 13.677], [7.63, 6.369, 14.975], [3.609, 0.456, 19.013], [10.394, 8.509, 18.152], [4.393, 4.983, 15.375], [3.946, 9.253, 14.108], [-0.427, 8.204, 13.673], [2.77, 2.524, 15.942], [1.37, 8.036, 14.553], [9.824, 0.808, 15.187], [5.522, 5.94, 12.839], [0.717, 2.333, 19.085], [2.481, 2.935, 18.449], [7.422, 5.466, 20.295]]}, "run_times": ["melt and quench of 2 cells with the learned potential PET-MAD, 64 runs (168 atoms): 2,368 to 6,025 s each on 4 vCPUs (AMD EPYC, Intel Xeon).", "r²SCAN relaxation, 128 runs (168 atoms): 86 to 1,017 s each on 16 vCPUs (AMD EPYC, Intel Xeon).", "HSE06 single point, 4 runs (168 atoms): 381 to 480 s each on 16 vCPUs (AMD EPYC)."]}